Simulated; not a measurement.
{"formula": "C5H4N4O", "space_group": "C2/c", "property": "band gap", "method": {"name": "HSE06, without phonons or spin–orbit coupling, but for the values that name the coupling", "program": "dft", "known_error": ""}, "notes": ["Coordinates of k are in the reciprocal axes of the conventional cell."], "values": {"band_gap_eV": 3.91, "gap_type": "indirect", "valence_top_at": "zone-boundary point k = (0.5, 0.5, 0)", "conduction_bottom_at": "Γ", "least_direct_gap_eV": 4.27, "least_direct_gap_at": "zone-boundary point k = (1, 0, 0)", "band_gap_with_spin_orbit_eV": 3.91}, "structure": {"cell": {"a": 21.619, "b": 3.861, "c": 14.089, "beta": 114.12}, "sites": [["C", "8f", 0.104, 0.2247, 0.3297], ["C", "8f", 0.1122, 0.355, 0.1803], ["C", "8f", 0.1633, 0.4045, 0.3911], ["C", "8f", 0.173, 0.464, 0.7346], ["C", "8f", 0.1999, 0.4329, 0.8418], ["H", "8f", 0.0129, 0.0015, 0.6615], ["H", "8f", 0.0916, 0.3357, 0.0964], ["H", "8f", 0.1976, 0.3452, 0.6895], ["H", "8f", 0.2461, 0.2898, 0.8852], ["O", "8f", 0.0321, 0.1348, 0.8837], ["N", "8f", 0.0769, 0.1977, 0.2264], ["N", "8f", 0.0827, 0.0912, 0.4], ["N", "8f", 0.1245, 0.1808, 0.4968], ["N", "8f", 0.1735, 0.371, 0.4931]], "relaxed_in": "r²SCAN+rVV10", "starting_structure": "a measured one from the Crystallography Open Database"}, "ground_state": {"method": "r²SCAN+rVV10", "program": "dft", "energy_above_hull_meV_per_atom": 406, "band_gap_eV": 3.0, "magnetic_order": "none"}, "notes_on_the_results": {"notes": ["Spin–orbit coupling doesn't change the gap in r²SCAN on this structure, and so is taken not to change HSE06's.", "The remaining notes are on the crystal's structure and ground state.", "Another structure of this formula, a measured one (COD 2214388) in space group P2_1/c, made of separate C₅H₄ON₄ molecules whose atoms are bonded differently, lies 272 meV per atom below the crystal."]}, "run_times": {"this_property": ["HSE06 single point with band energies (56 atoms, 24 k-points, bands at 4 k-points): 32 s on 32 vCPUs (Intel Xeon).", "r²SCAN single point, 2 runs (56 atoms): 9 s (24 k-points) and 16 s (90 k-points) on 16 vCPUs (Intel Xeon).", "r²SCAN single point with band energies, 3 runs (56 atoms, 24 k-points): from 14 s (bands at 17 k-points) to 24 s (bands at 55 k-points) on 16 vCPUs (Intel Xeon), summing to 57 s.", "r²SCAN+SOC single point with band energies (56 atoms, 24 k-points, with a search for the band edges over many further k-points): 22 s on 16 vCPUs (Intel Xeon).", "Together these used 45 vCPU-minutes.", "Of these, the runs added for a study of the band edges with spin–orbit coupling (methods run: r²SCAN, r²SCAN+SOC) used 28 vCPU-minutes.", "A calculation may also rest on runs that weren't added for it."]}}